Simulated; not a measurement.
{"formula": "Y2Cu2In", "space_group": "Cmmm", "property": "relaxed structure and formation energy", "method": {"name": "r²SCAN", "program": "dft", "known_error": "On alloys and other crystals with few anions or none in our tests, it missed measured formation enthalpies by 0.05 eV per atom and volumes by 1.5% on average. Its competing phases and elements may have used any of our builds. Put on one zero, their energies agreed within 0.13 meV per atom in nine of ten, but about one magnetic run in fifty ended in another state."}, "notes": ["A learned potential took the relaxation's first steps, and DFT finished it. No distortion of lower symmetry was looked for, except any that an order of spins or orbitals brings, so the crystal may be unstable against one.", "The hull is built from a list of measured and predicted phases of these elements, in the same method. Most of those were relaxed by a learned potential and then loosely by DFT, which in a few left the potential's cell as it was.", "In our tests the cohesive energies of 22 transition metals missed by 0.4 eV per atom on average, and a compound carries its elements' errors in proportion.", "The states at the Fermi level are averaged over about 0.1 eV.", "The formation energy is relative to hcp Y (ferromagnetic in r²SCAN, unlike the real metal; the moments lower that metal by about 40 meV per Y atom), fcc Cu and tetragonal In."], "values": {"formation_energy_eV_per_atom": -0.434, "energy_above_hull_meV_per_atom": 0, "cohesive_energy_eV_per_atom": 4.12, "band_gap_eV": 0.0, "states_at_fermi_level_per_eV_per_atom": 0.68, "unenhanced_sommerfeld_coefficient_mJ_per_K2_per_mol_of_atoms": 1.61, "density_g_per_cm3": 6.52, "volume_Å3_per_atom": 21.37, "magnetic_order": "none", "dimensions_of_bonding": 3, "is_polar": false, "nearest_neighbours_Å": {"Cu–Cu": 2.49, "Cu–In": 2.82, "Y–Cu": 2.94}, "neighbours": {"Y": "6 Cu (4 at 2.94 and 2 at 2.95 Å), 4 In at 3.34 Å and 3 Y (2 at 3.66 and 1 at 3.71 Å)", "Cu": "2 Cu at 2.49 Å (114° apart), 1 In at 2.82 Å and 6 Y (4 at 2.94 and 2 at 2.95 Å)", "In": "2 Cu at 2.82 Å (180° apart), 8 Y at 3.34 Å and 2 In at 3.66 Å"}, "lowest_mixture_of_other_formulas": [{"formula": "YCu2", "space_group": "Imma", "share_of_atoms": 0.45, "formation_energy_eV_per_atom": -0.244, "structure_is_from": "the Materials Project"}, {"formula": "YCuIn", "space_group": "P-62m", "share_of_atoms": 0.3, "formation_energy_eV_per_atom": -0.5, "structure_is_from": "the Materials Project"}, {"formula": "Y3In2", "space_group": "I4/mcm", "share_of_atoms": 0.25, "formation_energy_eV_per_atom": -0.592, "structure_is_by_analogy": true}], "energy_above_that_mixture_meV_per_atom": -26}, "structure": {"cell": {"a": 4.181, "b": 13.981, "c": 3.656}, "sites": [["Y", "4i", 0, 0.1329, 0], ["Cu", "4j", 0, 0.2982, 0.5], ["In", "2c", 0.5, 0, 0.5]], "relaxed_in": "r²SCAN", "before_relaxation": {"source": "a calculated one from the Alexandria database", "space_group": "Cmmm", "cell": {"a": 4.253, "b": 14.007, "c": 3.648}, "sites": [["Y", "4i", 0, 0.1326, 0], ["Cu", "4j", 0, 0.2986, 0.5], ["In", "2c", 0.5, 0, 0.5]]}}, "notes_on_the_results": {"notes": ["Another structure of this formula, one from the Materials Project in space group P4/mbm, lies 1 meV per atom above the crystal, which counts as a tie, and has nearly the same volume.", "No lower state came from starting with parallel or opposed spins. The first, coarse run had moments, which died in the relaxation."]}, "run_times": {"relaxation_and_ground_state": ["The learned potential PET-MAD, first guess at the structure, which DFT may not use (5 atoms): 9 s on 4 vCPUs (AMD EPYC).", "r²SCAN single point, 11 runs: from 7 s (5 atoms, 320 k-points, light settings) to 27 s (10 atoms, 160 k-points, spin-polarised, light settings) on 4 vCPUs (Intel Xeon), summing to 3.2 min.", "r²SCAN single point (10 atoms, 168 k-points, spin-polarised, light settings): 8 s on 16 vCPUs (AMD EPYC).", "r²SCAN relaxation, 2 runs (5 atoms, 6 steps): 11 s (384 k-points, spin-polarised) and 15 s (864 k-points) on 16 vCPUs (Intel Xeon).", "r²SCAN single point with band energies (5 atoms, 448 k-points, bands at 328 k-points): 29 s on 4 vCPUs (Intel Xeon).", "Together these used 24 vCPU-minutes."]}}